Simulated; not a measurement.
{"formula": "ZnTe", "space_group": "F-43m", "property": "relaxed structure and ground state", "method": {"name": "HSEsol", "program": "dft", "in_general": "The crystal is relaxed with density functional theory in a plane-wave PAW code, using HSEsol, a hybrid of PBEsol with a quarter of exact exchange at short range, with spin. DFT starts from a learned potential's guess (PET-MAD or PET-OMat) where that lies near the starting structure, and from the starting structure too where the guess goes far. A few collinear magnetic orders are tried wherever a moment survives, and the relaxation keeps the starting symmetry unless such an order lowers it. All this is at 0 K, for perfectly ordered crystals, without zero-point energy, spin–orbit coupling, a Hubbard U or long-range dispersion forces. Here r²SCAN relaxes each crystal first and searches its magnetic orders. HSEsol then relaxes it again on a coarser k-mesh, and its energy is corrected to the usual mesh by the change that r²SCAN shows between the two. In HSE06, where we tested it, that leaves an error of about 2 meV per atom in an insulator, and up to 20 in a metal. Where both functionals give a crystal no moments and a gap of over 0.15 eV, and r²SCAN shows that the coarser mesh displaces its structure, that is corrected in the same way.", "caveats": ["Spin–orbit coupling, which is left out, may narrow this gap. In our tests on 257 tellurides, pooled over methods from PBE and r²SCAN to hybrids and G₀W₀, it took 0.2 eV off the gap in the median, and up to 0.6.", "HSEsol keeps HSE06's screening length, which HSE06's authors chose partly by its agreement with 13 solids' measured band gaps, and this crystal may have been among them."]}, "structure": {"cell": {"a": 6.074}, "sites": [["Zn", "4a", 0, 0, 0], ["Te", "4c", 0.25, 0.25, 0.25]], "relaxed_in": "HSEsol", "starting_structure": "a measured one from the Crystallography Open Database", "before_relaxation": {"space_group": "F-43m", "cell": {"a": 6.079}, "sites": [["Zn", "4a", 0, 0, 0], ["Te", "4c", 0.25, 0.25, 0.25]]}}, "values": {"volume_Å3_per_atom": 28.01, "density_g_per_cm3": 5.72, "formation_energy_eV_per_atom": -0.583, "band_gap_eV": 2.22, "least_direct_gap_eV": 2.22, "magnetic_order": "none"}, "measured": ["Measured at an unlisted temperature: a = 6.089 Å (Juza et al., Zeitschrift für anorganische und allgemeine Chemie 285, 61, 1956; COD 1540181). The relaxed volume is 0.7% smaller.", "The calculation began from the structure of COD 1523214 (Baudour et al., Journal of Physics and Chemistry of Solids, 1989, doi:10.1016/0022-3697(89)90493-9)."], "notes_on_the_results": {"notes": ["Relaxed ZnTe: space group F-43m, 2 atoms in the primitive cell, 28.01 Å³ per atom, 5.72 g/cm³", "Neighbours: Zn has 4 Te at 2.63 Å [ZnTe₄ tetrahedron]. Te has 4 Zn at 2.63 Å.", "Formation energy: −0.583 eV per atom, from hcp Zn (space group P6_3/mmc) and trigonal Te (space group P3_121).", "Magnetism: no moments.", "r²SCAN had relaxed the crystal to 28.60 Å³ per atom.", "Band gap (HSEsol): 2.22 eV, direct, at Γ. Spin–orbit coupling, which is left out, may narrow this gap. In our tests on 257 tellurides, pooled over methods from PBE and r²SCAN to hybrids and G₀W₀, it took 0.2 eV off the gap in the median, and up to 0.6. On this structure r²SCAN's gap is 1.89 eV, and direct."]}, "run_times": {"this_calculation": ["r²SCAN single point, 4 runs (2 atoms): from 1 s (5×5×5 k-mesh) to 4 s (6×6×6 k-mesh, spin-polarised) on 4 vCPUs (Intel Xeon), summing to 9 s.", "r²SCAN relaxation (2 atoms, 6×6×6 k-mesh, 3 steps): 3 s on 4 vCPUs (Intel Xeon).", "HSEsol relaxation (2 atoms, 5×5×5 k-mesh, 4 steps): 37 s on 16 vCPUs (Intel Xeon).", "r²SCAN single point with band energies, 2 runs (2 atoms, 6×6×6 k-mesh): 1 s (bands at 9 k-points) and 2 s (bands at 45 k-points) on 4 vCPUs (Intel Xeon).", "HSEsol single point with band energies (2 atoms, 6×6×6 k-mesh, bands at 3 k-points): 43 s on 16 vCPUs (Intel Xeon).", "Together these used 22 vCPU-minutes."]}}